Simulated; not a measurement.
{"formula": "V2Fe2Co2GaAl", "space_group": "P-4m2", "property": "altermagnetism and spin splitting", "method": {"name": "r²SCAN", "program": "dft", "known_error": "Its classing of a given order agreed with a second analysis for all 137 antiferromagnets in our tests, so it is as sure as the calculated order and structure."}, "notes": ["The remaining notes are on the crystal's structure and ground state.", "r²SCAN puts the magnetic metals Cr, Fe and Co too low in energy beside many of their compounds, so one that has been made can seem unstable, most of all where that element is among its competing phases.", "r²SCAN can give a metal moments that are too large, or that the real one lacks, and can choose the wrong order."], "caution": "The crystal's structure or ground state is in some doubt; see the notes after the results.", "values": {"is_altermagnet": false, "largest_spin_moment_within_a_sphere_μB": 1.66, "best_other_order_less_best_altermagnet_meV_per_magnetic_atom": -0.3}, "structure": {"cell": {"a": 4.033, "c": 5.81}, "sites": [["V", "1a", 0, 0, 0], ["V", "1c", 0.5, 0.5, 0.5], ["Fe", "2g", 0, 0.5, 0.2506], ["Co", "2g", 0, 0.5, 0.7487], ["Ga", "1b", 0.5, 0.5, 0], ["Al", "1d", 0, 0, 0.5]], "relaxed_in": "r²SCAN", "starting_structure": "a calculated one from the Open Quantum Materials Database"}, "ground_state": {"method": "r²SCAN", "program": "dft", "energy_above_hull_meV_per_atom": 23, "magnetic_order": "antiferromagnetic"}, "notes_on_the_results": {"notes": ["In the calculated order, spins are opposed in half of the Co–Fe pairs at 2.85 Å and in none at 2.89 Å. The real crystal's pattern can be another.", "It isn't an altermagnet, since a translation takes one spin's atoms to the other's, which makes the two spins' bands the same at every k-point. Of the orders that were searched, the best altermagnet lies within 4 meV per Fe or Co atom of it, which is too close to rank. The two oppose about the same shares of the near pairs of spins, so a list of orders by those shares may show them as one.", "The remaining notes are on the crystal's structure and ground state.", "In its magnetic order, a distortion strains the crystal by up to 1.9%, which is averaged out in the structure that is given."]}}